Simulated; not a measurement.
{"formula": "SrAu2Si2", "space_group": "I4/mmm", "property": "plasma frequency and Fermi velocity", "method": {"name": "r²SCAN", "program": "The DFT code and BoltzTraP2 26.3.1", "known_error": "In our tests on 28 metals, its plasma frequencies missed the measured ones by 13% in the median and were mostly too high, most of all in the magnets Fe and FeSn, at 1.7 and 2.6 times the measured."}, "notes": ["BoltzTraP2 interpolated the bands from 180 irreducible k-points. The sums over the Fermi surface are at 300 K, without spin–orbit coupling. The plasma frequency is Drude's, unscreened. All electrons are taken to have one mean free path λ, which isn't calculated. Correlations that make electrons heavier are left out."], "caution": "The crystal's structure or ground state is in some doubt; see the notes after the results.", "structure": {"cell": {"a": 4.435, "c": 10.091}, "sites": [["Sr", "2a", 0, 0, 0], ["Au", "4d", 0, 0.5, 0.25], ["Si", "4e", 0, 0, 0.3823]], "relaxed_in": "r²SCAN", "starting_structure": "a calculated one from the Materials Project"}, "values": {"plasma_frequency_eV": 5.68, "rms_fermi_velocity_1e5_m_per_s": 9.05, "resistivity_times_mean_free_path_1e-16_ohm_m2": 14.3, "lowest_plasma_frequency_eV": 5.45, "highest_plasma_frequency_eV": 6.11, "resistivity_times_mean_free_path_along_best_axis_1e-16_ohm_m2": 12.5, "resistivity_times_mean_free_path_along_worst_axis_1e-16_ohm_m2": 15.3}, "ground_state": {"method": "r²SCAN", "program": "dft", "energy_above_hull_meV_per_atom": 7, "magnetic_order": "none"}, "notes_on_the_results": {"notes": ["The plasma frequency is 5.45 eV in the ab plane and 6.11 along c, with a root mean square of 5.68.", "The resistivity times λ is 15.3 × 10⁻¹⁶ Ω m² in the ab plane and 12.5 along c, with a harmonic mean of 14.3.", "The remaining notes are on the crystal's structure and ground state.", "Learned potentials relaxed some other structures of this formula and put them higher, and DFT didn't calculate them, so one may still be lower."]}, "run_times": {"this_property": ["r²SCAN single point with band energies, 3 runs (5 atoms, 512 k-points): from 9 s (bands at 180 k-points) to 22 s (bands at 320 k-points) on 4 vCPUs, summing to 41 s.", "BoltzTraP2, band interpolation and Boltzmann transport, 2 runs (5 atoms, 3 bands): 6 s (180 irreducible k-points) and 7 s (89 irreducible k-points) on 4 vCPUs (AMD EPYC).", "Together these used 3.6 vCPU-minutes."]}}